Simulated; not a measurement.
{"step": "CO* → C* + O*", "covered_by": "Br*, 7 in the cell, or 6.2 a nm²", "face": "Mo(110)", "about": "Part of a network of reactions for the thermal atomic layer deposition of Mo on itself. The slab was cut from the crystal at rev-vdW-DF2's lattice (a = 3.149 Å), and is 6.7 Å thick, with its lowest 50% of atoms held. In rev-vdW-DF2's tests of this slab with Cl, CO and an adatom, a finer k-mesh than the energies' moved an energy of adsorption by up to 0.03 eV (1.5%), a wider cell (where the site was the same) by 0.02 eV (0.8%), and more held layers by 0.02 eV (0.9%), where the percentages are of those energies' mean size. ", "method": "Plane-wave PAW DFT in our DFT code. rev-vdW-DF2 made the structures and vibrations, from starts that learned potentials proposed, and r²SCAN+rVV10, optB88-vdW and RPBE are single points on those structures. optB88-vdW is close kin to rev-vdW-DF2, so their agreement shows little. RPBE has no dispersion, so it binds large fragments too weakly, to the slab and to each other. A star marks what is adsorbed. Energies are electronic, with no zero-point energy unless they say so. PET-MAD ran with D3 dispersion. The slab is Mo64, with its lowest 32 atoms held, in a cell of 1.12 nm² by 22.5 Å, with a dipole correction. Its k-mesh is 2×2 shifted for structures and 3×3 for energies, which are extrapolated from a Gaussian smearing of 0.2 eV. Each energy had a search for lower electronic states. rev-vdW-DF2's also tested for a magnet, and the other methods have spin only where it found one. In a bond or a structure the slab's atoms are marked (s) and the layer's (l), and z is from the slab's highest atom under the layer alone. Atoms count as bonded within 1.22 times the sum of their covalent radii plus 0.1 Å, and hollows of different stacking aren't told apart. Wavenumbers are with the slab held still, so by the reduced mass the stretch of a bond to one of its atoms is too low, by up to about half where that atom is much the lighter. The layer is held still too, so the stretch of a heavy atom's bond to one of its light atoms can be several times too low. The layer's copies are spectators, and whatever the equation names is added to them. Every structure has that same count, which stay whole on the slab but are arranged anew, and its energy is taken against the layer alone, as its own search arranged it, which needn't be the lowest way. What is added can squeeze the spectators into the rest of a small cell, which can cost more than on a wide face at this coverage. Only a metal atom that is added, bare or in a complex, may bond to spectators, and not if one of its ligands is their like. Any other bond to one counts as another species, and so as another step. Whether such a layer would form, or last at a process's temperature, isn't tested here. Each reactant and product is at its lowest found, in a cell of its own with the whole layer.", "the_layer_alone_in_rev-vdW-DF2": {"copies_by_their_bonds": {"Br to 3 Mo": 6, "Br to 4 Mo": 1}}, "search": "The learned potential PET-MAD began 18 scans and 40 guesses with the bonds half made, tried tops in 64 further arrangements of the spectators, and refined the lowest. DFT tried 1 of its lowest paths, and a lower one may exist. Moves between sites, of the spectators too, are taken to be faster than the step.", "known_errors": ["Against 15 barriers of small molecules on Ru, Rh, Ir and NiAl, derived from measurements (three are those of functionals that match molecular beams, one of them RPBE), the mean absolute error was 0.41 eV (46% of the mean size) in rev-vdW-DF2, 0.50 (55%) in r²SCAN+rVV10, 0.35 (39%) in optB88-vdW and 0.16 (18%) in RPBE. On average rev-vdW-DF2 put the 7 from the gas 0.56 eV (77%) too low, the 5 splittings on the surface 0.29 eV (31%) too low and the 3 recombinations 0.28 eV (22%) too high. In rev-vdW-DF2, 29 differences between them of over 0.2 eV (0.87 on average) were 58% off, and 86% had the right sign. So rev-vdW-DF2 missed our pass mark (0.2 eV and 25%, with differences under 50% off and 85% right in sign). RPBE met it. Trends between faces are barely tested. No measured case had a halogen, a precursor or a large ligand, or was on Mo or a silicide.", "That check is of clean faces. Among spectators only two values were checked, water's binding among O on Ru and CO's barrier to burning among O on Rh (with 0.44 of a layer, against the measured 0.5), and the mean absolute error was 0.18 eV (20% of the mean size) in rev-vdW-DF2, 0.33 (37%) in r²SCAN+rVV10, 0.18 (21%) in optB88-vdW and 0.27 (30%) in RPBE. These are too few for a pass.", "A lower arrangement may exist. A fragment that is no step's reactant has seldom had such a start.", "Of 161 random states and tops on covered faces, a search twice as long from another seed found one lower by over 0.1 eV for 29 (18%), by 1.12 eV at most, and only a higher one for 25. It found one for 1 of the 2 that had none.", "In 14 random cases with no spin in the narrower cells, VASP's r²SCAN+rVV10 gave the saddles' heights over their two ends within 0.008 eV of this program's on average (1.0% of their mean size), and 0.04 eV at worst."], "outcome": "The top is a saddle that was converged on DFT's forces, with a negative curvature along its mode. DFT relaxations from its two sides gave the structures before and after it. Those could stop at 0.05 eV/Å, so either may be a shelf and no true minimum.", "top_above_the_reactants_eV": {"covered": {"rev-vdW-DF2": 1.03, "r²SCAN+rVV10": 1.04, "optB88-vdW": 1.15, "RPBE": 1.42, "range": "0.39 eV, 34% of their mean size (0.12 eV without RPBE)"}, "clean": {"rev-vdW-DF2": 0.83, "r²SCAN+rVV10": 0.9, "optB88-vdW": 0.82, "RPBE": 1.03}}, "top_above_the_free_molecule_eV": {"covered": {"rev-vdW-DF2": -0.85, "r²SCAN+rVV10": -0.97, "optB88-vdW": -0.71, "RPBE": 0.07, "range": "1.04 eV, 160% of their mean size (0.26 eV without RPBE)", "signs": "differ, but only by RPBE's"}, "clean": {"rev-vdW-DF2": -1.14, "r²SCAN+rVV10": -1.26, "optB88-vdW": -1.08, "RPBE": -0.42}}, "top_above_the_products_eV": {"covered": {"rev-vdW-DF2": 2.52, "r²SCAN+rVV10": 2.73, "optB88-vdW": 2.55, "RPBE": 2.51, "range": "0.22 eV, 9% of their mean size (0.21 eV without RPBE)"}, "clean": {"rev-vdW-DF2": 2.56, "r²SCAN+rVV10": 2.78, "optB88-vdW": 2.54, "RPBE": 2.42}}, "reaction_energy_eV": {"covered": {"rev-vdW-DF2": -1.49, "r²SCAN+rVV10": -1.68, "optB88-vdW": -1.4, "RPBE": -1.09, "range": "0.59 eV, 42% of their mean size (0.28 eV without RPBE)", "signs": "agree"}, "clean": {"rev-vdW-DF2": -1.73, "r²SCAN+rVV10": -1.88, "optB88-vdW": -1.71, "RPBE": -1.4}}, "rise_of_the_top_from_the_clean_face_eV": {"rev-vdW-DF2": 0.29, "r²SCAN+rVV10": 0.3, "optB88-vdW": 0.38, "RPBE": 0.49, "range": "0.20 eV, 55% of their mean size (0.09 eV without RPBE)", "signs": "agree"}, "rates": {"about": "By transition-state theory, at kT/h over the highest in free energy of the top and the two sides, with no tunnelling, diffusion or count of equivalent paths. Where two fragments meet, a constant is per site, and is to be multiplied by both coverages. The adsorbate's atoms vibrate harmonically on a rigid slab, with imaginary modes and those under 50 cm⁻¹ raised to that, which understates the entropy of what is loosely bound. They leave out the layer's own vibrations and the entropy of its arrangements.", "°C": [200, 300, 400], "forward": {"rev-vdW-DF2_zero_point_change_to_the_top_eV": -0.05, "rev-vdW-DF2_prefactor_over_the_top_at_300_°C_per_s": "7.4e+11", "log10_rate_constant_per_s": {"rev-vdW-DF2": [1.4, 3.2, 4.5], "r²SCAN+rVV10": [1.3, 3.2, 4.5], "optB88-vdW": [0.2, 2.2, 3.7], "RPBE": [-2.8, -0.2, 1.6], "range": [4.2, 3.4, 2.9], "range_without_RPBE": [1.2, 1.0, 0.8]}}, "backward": {"rev-vdW-DF2_zero_point_change_to_the_top_eV": -0.03, "rev-vdW-DF2_prefactor_over_the_top_at_300_°C_per_s": "8.9e+12", "log10_rate_constant_per_s": {"rev-vdW-DF2": [-13.6, -9.0, -5.7], "r²SCAN+rVV10": [-15.8, -10.7, -7.2], "optB88-vdW": [-13.9, -9.2, -5.9], "RPBE": [-13.5, -8.9, -5.6], "range": [2.3, 1.8, 1.6], "range_without_RPBE": [2.2, 1.7, 1.5]}}, "from_the_gas": {"about": "Of an ideal gas that is trapped at every collision, and then either leaves or takes this step, on 15 sites a nm². It assumes a free way to where the path begins, which may be a ready hole in the layer, so the real chance may be orders of magnitude lower.", "collisions_per_site_and_s_at_10_Pa": [15000.0, 14000.0, 13000.0], "log10_chance_per_collision_if_the_way_in_is_free": {"rev-vdW-DF2": [0.0, 0.0, 0.0], "r²SCAN+rVV10": [0.0, 0.0, 0.0], "optB88-vdW": [0.0, 0.0, 0.0], "RPBE": [-4.7, -4.5, -4.4], "range": [4.7, 4.5, 4.4], "range_without_RPBE": [0.0, 0.0, 0.0]}}}, "in_rev-vdW-DF2": {"apart": {"CO*": "C to 1 Mo", "C*": "C to 5 Mo", "O*": "O to 3 Mo"}, "along_the_path": {"before": {"eV_against_the_top_on_the_structures_mesh": -0.77, "parting_C1–O2_Å": 1.33, "bonded": "C to 4 Mo; O to 2 Mo"}, "top": {"eV_against_the_top_on_the_structures_mesh": 0.0, "parting_C1–O2_Å": 1.78, "bonded": "C to 5 Mo; O to 2 Mo"}, "after": {"eV_against_the_top_on_the_structures_mesh": -1.68, "parting_C1–O2_Å": 2.67, "bonded": "C to 5 Mo; O to 3 Mo"}}, "at_the_top": {"bonds_to_the_slab_Å": {"C1–Mo(s)": [1.98, 2.03, 2.15, 2.21, 2.43], "O2–Mo(s)": [2.02, 2.09]}, "own_bonds_Å": {"C1–O2": 1.78}, "bader_charge_e": -1.82, "bader_charges_e": {"C1": -0.96, "O2": -0.86}, "work_function_eV": {"the_layer_alone": 4.38, "with_it": 4.49}, "wavenumbers_cm-1": "476i 225 334 466 493 755", "to_the_nearest_spectators_Å": ["O2–Br(l) 3.37", "O2–Br(l) 3.52", "C1–Br(l) 3.79"], "structure_Å": "C1 0.00 0.00 0.19; O2 1.33 0.05 1.38; Mo(s) 0.06 0.01 -2.24; Mo(s) -1.12 -1.61 -0.11; Mo(s) -1.69 1.26 -0.20; Mo(s) 1.83 -1.20 -0.13; Mo(s) 1.18 1.65 0.03; Br(l) 1.10 3.34 2.06; Br(l) 4.74 0.61 2.05; Br(l) -2.60 -2.05 2.04"}}, "doubts": ["The barrier to getting through the layer from the gas has no estimate here, and may be what limits this step."], "run_times": ["a search for a fragment's layers with the learned potential PET-MAD (78 atoms): 1,186 s on 16 vCPUs (AMD EPYC).", "anneals by molecular dynamics, and relaxations with a learned potential, and not DFT (71 atoms): 87 s on one shared H100.", "relaxations with a learned potential, and not DFT (71 atoms): 1 s on one shared H100.", "rev-vdW-DF2 relaxation of a slab in our DFT code, 5 runs (71 atoms): 37 to 59 s each on 16 vCPUs (AMD EPYC).", "rev-vdW-DF2 single point on a slab in our DFT code, with a search for lower electronic states, 3 runs (71 to 73 atoms): 21 to 392 s each on 16 vCPUs (AMD EPYC).", "a search for a fragment's poses with the learned potential PET-MAD (66 atoms): 71 s on 16 vCPUs (AMD EPYC).", "a search for a step's saddles with the learned potential PET-MAD, 2 runs (66 to 73 atoms): 467 to 495 s each on 16 vCPUs (AMD EPYC).", "a search for a fragment's poses among spectators with the learned potential PET-MAD (73 atoms): 294 s on 16 vCPUs (AMD EPYC).", "rev-vdW-DF2 search for a saddle and its ends in our DFT code, with the learned potential PET-MAD choosing the steps (73 atoms): 1,061 s on 16 vCPUs (Intel Xeon).", "r²SCAN+rVV10 single point on a slab in our DFT code, with a search for lower electronic states, 2 runs (71 to 73 atoms): 138 to 171 s each on 16 vCPUs (AMD EPYC, Intel Xeon).", "optB88-vdW single point on a slab in our DFT code, with a search for lower electronic states, 2 runs (71 to 73 atoms): 43 to 60 s each on 16 vCPUs (AMD EPYC).", "RPBE single point on a slab in our DFT code, with a search for lower electronic states, 2 runs (71 to 73 atoms): 32 to 46 s each on 16 vCPUs (AMD EPYC).", "rev-vdW-DF2 force constants of an adsorbate by finite differences in our DFT code (73 atoms): 205 s on 16 vCPUs (AMD EPYC)."]}